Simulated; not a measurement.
{"formula": "Sr5Sb3F", "space_group": "I4/mcm", "property": "refractive index and optical absorption", "method": {"name": "r²SCAN+rVV10 by independent particles, moved to HSE06's gap, without excitons, local fields, phonons or spin–orbit coupling", "program": "dft", "known_error": "In our tests on 54 crystals with direct gaps over 1.2 eV, it missed the refractive index measured below the gap by 3% on average, while Abbe numbers were about a quarter too high, and absorption near the edge was often only half the measured."}, "notes": ["If p, d or f levels of Sb form a band edge, spin–orbit coupling mixes them, which can shrink the spread between polarisations.", "The onsets share the error of HSE06's gap. In our tests on 150 semiconductors to which it gave 1 to 4 eV, HSE06 missed the measured gap by 0.3 eV on average, and was up to about 1 eV too narrow in ionic ones.", "The remaining notes are on the crystal's structure and ground state.", "Without spin–orbit coupling, a narrow gap in r²SCAN+rVV10 of a compound of Sb, Te, Hg or Tl can be too wide as well as too narrow.", "With spin–orbit coupling a gap in r²SCAN+rVV10 is usually too narrow, so it needn't be nearer the real one than the gap without."], "caution": "Some of these results are doubtful; see the notes after them.", "structure": {"cell": {"a": 8.93, "c": 14.608}, "sites": [["Sr", "4c", 0, 0, 0], ["Sr", "16l", 0.1497, 0.6497, 0.1412], ["Sb", "4a", 0, 0, 0.25], ["Sb", "8h", 0.3454, 0.8454, 0], ["F", "4b", 0, 0.5, 0.25]], "relaxed_in": "r²SCAN+rVV10", "starting_structure": "a guess, made by putting other elements into another crystal's structure, and relaxing or resizing it with learned potentials"}, "values": {"refractive_index_at_long_wavelengths": 2.95, "electronic_permittivity": 8.7, "refractive_index_at_589_nm": 3.55, "refractive_index_at_589_nm_by_polarisation": {"across c": 3.58, "along c": 3.51}, "birefringence_at_long_wavelengths": 0.136, "birefringence_at_589_nm": 0.063, "abbe_number": null, "onset_of_direct_absorption_at_1_per_μm_eV": 1.34, "onset_above_band_gap_eV": 0.16, "onset_of_direct_absorption_at_10_per_μm_eV": 1.91, "direct_absorption_at_589_nm_per_μm": 15, "efficiency_of_an_ideal_solar_cell_0.5_μm_thick_by_direct_absorption_percent": 28.7}, "ground_state": {"method": "r²SCAN+rVV10", "program": "dft", "energy_above_hull_meV_per_atom": 0, "magnetic_order": "none"}, "notes_on_the_results": {"notes": ["Every transition is moved up by 0.13 eV, which makes the least direct gap 1.25 eV, as in HSE06. The band gap in HSE06 is 1.18 eV, and without phonons nothing is absorbed between the two.", "The transition across r²SCAN+rVV10's least direct gap, at Γ, is allowed: its Kane energy 2|p|²/m is 1.19 eV, as a mean over polarisations (1.8 across c and 0.00 along c). That is summed over the 2 transitions within about 0.03 eV of the lowest.", "Some polarisation reaches 1 per μm at 1.33 eV, and at 1.73 eV all of them do, a spread of 0.40 eV. By axis, it is first reached at 1.33 eV across c and 1.73 eV along c.", "Up to 8 eV, the mean ε₂, smoothed, has a peak of 15 at 3.1 eV.", "Light of 589 nm lies above the direct gap, so the index there is the real part of a complex one, which we haven't tested and which can change fast with the wavelength. The mean index rises by 0.1024 from 656 to 486 nm, for an Abbe number of 24.9, which doesn't count, since the crystal absorbs at or near those wavelengths.", "Sunlight (AM1.5G) offers 41.0 mA/cm² above the band gap of 1.18 eV, of which a film 500 nm thick on a mirror, with no reflection at its front, absorbs 35.4 by direct transitions. With only the radiative loss of a perfect absorber with that gap, a film's efficiency would be 28.7%.", "Spin–orbit coupling, which is left out, narrows the least direct gap by 0.19 eV, and may move the onsets by as much."]}, "run_times": {"this_property": ["HSE06 single point with band energies (18 atoms, 3×3×3 k-mesh, bands at 5 k-points): 62 s on 16 vCPUs (AMD EPYC).", "r²SCAN+rVV10 single point with independent-particle optics, 2 runs (18 atoms, 75 k-points): 66 s (1 k-point for the optics, 80 empty bands) and 20 min (151 empty bands) on 4 vCPUs (AMD EPYC).", "Together these used 99 vCPU-minutes."]}}